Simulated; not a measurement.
{"formula": "Sc2Cu2P3", "space_group": "C2/m", "property": "optical response and colour of a metal", "method": {"name": "r²SCAN", "program": "dft", "known_error": "In our tests on 21 metals, its reflectance near 633 nm missed the measured one by 4 percentage points in the median, but by 19 to 28 in copper, TiN and AuAl₂, and in an earlier test by 38 in VN."}, "notes": ["The spectrum is that of independent particles, without local fields or spin–orbit coupling. The free electrons' damping isn't calculated, but taken as 0.1 eV. The transitions between bands are smeared by 0.1 eV, and their lifetimes, which would smooth peaks and dips, are left out.", "A reflectance is a flat surface's at normal incidence, and the colour is that of its mirror reflection in daylight. They and ε are means over polarisations. The film is free-standing and has that mean ε, and the sunlight is AM1.5G. The sphere is far smaller than the wavelength, and a value for a range is a mean over photon energy.", "r²SCAN puts the filled d bands of Cu too high, so any transitions from them begin too low, in a true metal by some tenths of an eV."], "caution": "Some of these results are doubtful; see the notes after them.", "values": {"unscreened_plasma_energy_of_free_electrons_eV": null, "polarisation_of_plasmon_and_onset": "none, as they are those of the mean ε", "lowest_plasmon_eV": null, "interband_onset_eV": null, "reflectance_percent": {"450 nm": 44, "550 nm": 48, "633 nm": 50, "650 nm": 49}, "permittivity_at_633_nm": {"ε1": 8.6, "ε2": 21}, "interband_ε2": {"0.5 eV": 12, "0.75 eV": 18, "1 eV": 22, "1.25 eV": 19, "1.5 eV": 19, "2 eV": 20, "3 eV": 13, "5 eV": 8.3}, "colour_CIELAB": {"L*": 75, "a*": 0, "b*": 4, "C*": 4}, "sunlight_absorbed_by_an_opaque_piece_percent": 52, "daylight_through_a_10_nm_film_percent": 25, "width_of_hyperbolic_range_eV": 0.0, "absorption_of_a_small_sphere_in_water_um2_per_um3": {"400 to 700 nm": 13, "700 to 1350 nm": 3.9}, "mean_interband_ε2_from_800_to_2500_nm": 18}, "structure": {"cell": {"a": 13.825, "b": 3.791, "c": 10.386, "beta": 125.17}, "sites": [["Sc", "4i", 0.1092, 0, 0.4487], ["Sc", "4i", 0.2365, 0, 0.8395], ["Cu", "4i", 0.0843, 0, 0.1578], ["Cu", "4i", 0.4514, 0, 0.1844], ["P", "4i", 0.123, 0, 0.9725], ["P", "4i", 0.3366, 0, 0.6819], ["P", "4i", 0.4178, 0, 0.3775]], "relaxed_in": "r²SCAN", "starting_structure": "a calculated one from the Alexandria database"}, "ground_state": {"method": "r²SCAN", "program": "dft", "energy_above_hull_meV_per_atom": 34, "magnetic_order": "none"}, "notes_on_the_results": {"notes": ["In this method it is a semimetal, whose few free carriers depend on how the Fermi level is smeared. Their plasma energy comes out about 1.3 eV (1.6 along b, 1.3 at 6° from c and 1.0 nearly perpendicular to the bc plane), which is too rough to count as a value, and the plasmon gets none either.", "Up to 8 eV, the mean ε₂ of the transitions between bands has local peaks of 22 at 1.0 eV and 21 at 1.9 eV. It is already over 1 at 0.3 eV, the lowest energy that is looked at, so no onset is given.", "At 633 nm, depending on the polarisation, the reflectance runs from 49 to 51%, a contrast of 2 points.", "The absorption of a small sphere of it in water has no strong, clear peak between 0.5 and 5 eV, but rises to 50 μm² per μm³ by 5 eV. The sphere's plasmon needs ε₁ near −3.5 and a small ε₂.", "From 5.90 eV to 6.83 eV, ε₁ is negative for one polarisation and positive for another, and that is the widest of several such stretches. But to count as hyperbolic it has to be larger in size than ε₂ in both, and no such range is 0.05 eV wide. Within that stretch it comes nearest at 6.42 eV, where ε is −0.97 + 8.0i nearly perpendicular to the ab plane and 0.99 + 7.8i along b."]}, "run_times": {"this_property": ["r²SCAN single point with independent-particle optics (14 atoms, 300 k-points, 163 bands, k·p interpolation between the k-points): 82 s on 16 vCPUs (AMD EPYC)."]}}